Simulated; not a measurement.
{"series": "In on C's site in 4H-SiC, at each charge, as a scatterer of heat", "what_changes": "the charge", "about": "These values are gathered from the members' own records, and the series may have further members that aren't given here. A pair of members is compared in the methods that have both. The methods disagree on it if two put it in opposite orders, each by more than any stated margin, and it's otherwise too close to tell if one is within that margin. Signs are counted likewise. A percentage is null where the mean size is within the margin. Agreement between methods doesn't show that they're right.", "quantities": [{"quantity": "the thermal resistivity that 1e20 defects per cm³ add at 300 K, in m K/kW", "methods_and_checks": ["Each value is from VASP's force constants in that method, our T-matrix for one defect, and phono3py's Boltzmann equation, with our own sum over the three lowest branches. HSE06 and PBEsol take part of their force constants from r²SCAN, so the three aren't independent. Scattering by free carriers is left out, and for dopants that give them the measured added resistivity is typically four times r²SCAN's. For other impurities r²SCAN's is typically off by a factor of 1.6, either way. Both missed our pass mark of 1.5. Defects nearly always lower the conductivity, so the tally of signs says little here."], "members": [{"member": "a charge of +2", "note": "It's at 2b (0.3333, 0.6667, 0.4381).", "r²SCAN": 5.04, "HSE06": 5.0, "PBEsol": 5.19}, {"member": "a charge of +1", "note": "It's at 2b (0.3333, 0.6667, 0.4381).", "r²SCAN": 6.65, "HSE06": 6.32, "PBEsol": 6.81}, {"member": "a charge of −1", "note": "It's at 2b (0.3333, 0.6667, 0.4381).", "r²SCAN": 5.31, "HSE06": 5.28, "PBEsol": 5.64}], "agreement": {"all methods": {"on_each_member's_sign": {"agree": 3, "disagree": 0}, "on_each_pair's_order": {"agree": 3, "disagree": 0}}, "HSE06 against r²SCAN": {"on_each_member's_sign": {"agree": 3, "disagree": 0}, "on_each_pair's_order": {"agree": 3, "disagree": 0}, "mean_difference": -0.133, "mean_absolute_difference_as_percent_of_the_mean_size": 2.4, "mean_absolute_difference_in_changes_between_members_as_percent_of_their_mean_size": 18.6}, "PBEsol against r²SCAN": {"on_each_member's_sign": {"agree": 3, "disagree": 0}, "on_each_pair's_order": {"agree": 3, "disagree": 0}, "mean_difference": 0.213, "mean_absolute_difference_as_percent_of_the_mean_size": 3.8, "mean_absolute_difference_in_changes_between_members_as_percent_of_their_mean_size": 11.2}}}, {"quantity": "the fall in the conductivity, as a mean over directions, at 300 K with 1e20 defects per cm³, in per cent", "methods_and_checks": ["Each value is from VASP's force constants in that method, our T-matrix for one defect, and phono3py's Boltzmann equation, with our own sum over the three lowest branches. HSE06 and PBEsol take part of their force constants from r²SCAN, so the three aren't independent. Scattering by free carriers is left out, and for dopants that give them the measured added resistivity is typically four times r²SCAN's. For other impurities r²SCAN's is typically off by a factor of 1.6, either way. Both missed our pass mark of 1.5. Defects nearly always lower the conductivity, so the tally of signs says little here."], "members": [{"member": "a charge of +2", "note": "It's at 2b (0.3333, 0.6667, 0.4381).", "r²SCAN": 67.5, "HSE06": 69.4, "PBEsol": 68.3}, {"member": "a charge of +1", "note": "It's at 2b (0.3333, 0.6667, 0.4381).", "r²SCAN": 73.3, "HSE06": 74.1, "PBEsol": 73.8}, {"member": "a charge of −1", "note": "It's at 2b (0.3333, 0.6667, 0.4381).", "r²SCAN": 68.6, "HSE06": 70.5, "PBEsol": 70.0}], "agreement": {"margin": 1.0, "all methods": {"on_each_member's_sign": {"agree": 3, "disagree": 0}, "on_each_pair's_order": {"agree": 3, "disagree": 0}}, "HSE06 against r²SCAN": {"on_each_member's_sign": {"agree": 3, "disagree": 0}, "on_each_pair's_order": {"agree": 3, "disagree": 0}, "mean_difference": 1.53, "mean_absolute_difference_as_percent_of_the_mean_size": 2.2, "mean_absolute_difference_in_changes_between_members_as_percent_of_their_mean_size": 19.0}, "PBEsol against r²SCAN": {"on_each_member's_sign": {"agree": 3, "disagree": 0}, "on_each_pair's_order": {"agree": 3, "disagree": 0}, "mean_difference": 0.9, "mean_absolute_difference_as_percent_of_the_mean_size": 1.3, "mean_absolute_difference_in_changes_between_members_as_percent_of_their_mean_size": 15.5}}}, {"quantity": "the guest's mean stiffness against being moved alone, as a change in per cent from that of the atom that it replaces", "methods_and_checks": ["Each value is from VASP's force constants in that method, our T-matrix for one defect, and phono3py's Boltzmann equation, with our own sum over the three lowest branches. HSE06 and PBEsol take part of their force constants from r²SCAN, so the three aren't independent. Scattering by free carriers is left out, and for dopants that give them the measured added resistivity is typically four times r²SCAN's. For other impurities r²SCAN's is typically off by a factor of 1.6, either way. Both missed our pass mark of 1.5."], "members": [{"member": "a charge of +2", "note": "It's at 2b (0.3333, 0.6667, 0.4381).", "r²SCAN": -31.0, "HSE06": -34.0, "PBEsol": -35.0}, {"member": "a charge of +1", "note": "It's at 2b (0.3333, 0.6667, 0.4381).", "r²SCAN": -24.0, "HSE06": -27.0, "PBEsol": -29.0}, {"member": "a charge of −1", "note": "It's at 2b (0.3333, 0.6667, 0.4381).", "r²SCAN": 0.0, "HSE06": -3.0, "PBEsol": -7.0}], "agreement": {"margin": 2.0, "all methods": {"on_each_member's_sign": {"agree": 2, "disagree": 0, "too_close_to_tell": 1}, "on_each_pair's_order": {"agree": 3, "disagree": 0}}, "HSE06 against r²SCAN": {"on_each_member's_sign": {"agree": 2, "disagree": 0, "too_close_to_tell": 1}, "on_each_pair's_order": {"agree": 3, "disagree": 0}, "mean_difference": -3.0, "mean_absolute_difference_as_percent_of_the_mean_size": 16.4, "mean_absolute_difference_in_changes_between_members_as_percent_of_their_mean_size": 0.0}, "PBEsol against r²SCAN": {"on_each_member's_sign": {"agree": 2, "disagree": 0, "too_close_to_tell": 1}, "on_each_pair's_order": {"agree": 3, "disagree": 0}, "mean_difference": -5.33, "mean_absolute_difference_as_percent_of_the_mean_size": 29.1, "mean_absolute_difference_in_changes_between_members_as_percent_of_their_mean_size": 9.7}}}]}